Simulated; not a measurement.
{"formula": "K2Mo3As4O20", "space_group": "C2/c", "property": "spin–orbit splittings at the band edges", "method": {"name": "r²SCAN with spin–orbit coupling", "program": "dft", "known_error": "In our tests on 11 semiconductors with no atom heavier than tellurium, r²SCAN's split-off energies were typically 5% under the measured ones (in Carrier and Wei, arXiv:cond-mat/0403409), while its gaps are usually too narrow, and its spin splittings have had only one test against measurement (Sakano et al., arXiv:1205.3005)."}, "notes": ["The bands, and so the gap, were made self-consistent with spin–orbit coupling, with no atom moved.", "The crystal has an inversion, which with time reversal keeps every level twofold, so no band's spins are split.", "Coordinates of k are in the reciprocal axes of the conventional cell.", "The remaining notes are on the crystal's structure and ground state.", "In a wide-gap oxide of Ti, V, Nb, Ta, Mo or W, the gap in r²SCAN is typically 0 to 15% below the measured edge of absorption, by our tests."], "values": {"r²SCAN_gap_without_the_coupling_eV": 3.12, "r²SCAN_gap_with_the_coupling_eV": 3.12, "valence_top_at": "zone-boundary point k = (1, 0, 0)", "conduction_bottom_at": "near k = (0.5, 0, −0.58)", "valence_spin_splitting_meV": 0, "valence_spin_splitting_coefficient_α_eV_Å": 0, "conduction_spin_splitting_meV": 0, "conduction_spin_splitting_coefficient_α_eV_Å": 0}, "structure": {"cell": {"a": 17.553, "b": 8.928, "c": 12.042, "beta": 112.94}, "sites": [["K", "8f", 0.0974, 0.25, 0.1041], ["Mo", "4e", 0, 0.9249, 0.25], ["Mo", "8f", 0.1674, 0.4982, 0.8609], ["As", "8f", 0.1407, 0.1524, 0.4611], ["As", "8f", 0.1814, 0.1563, 0.7321], ["O", "8f", 0.0337, 0.1944, 0.8686], ["O", "8f", 0.042, 0.1155, 0.3756], ["O", "8f", 0.0796, 0.4905, 0.2351], ["O", "8f", 0.1092, 0.0322, 0.7361], ["O", "8f", 0.1337, 0.4623, 0.9719], ["O", "8f", 0.1382, 0.2436, 0.5911], ["O", "8f", 0.1786, 0.2769, 0.3903], ["O", "8f", 0.2005, 0.0028, 0.5115], ["O", "8f", 0.2003, 0.2913, 0.8362], ["O", "8f", 0.2314, 0.4319, 0.244]], "relaxed_in": "r²SCAN", "starting_structure": "a measured one from the Crystallography Open Database"}, "ground_state": {"method": "r²SCAN", "program": "dft", "energy_above_hull_meV_per_atom": 7, "magnetic_order": "none"}, "notes_on_the_results": {"notes": ["Without the coupling, neither edge is a threefold level that lies clear of the other bands, so no split-off energy is given."]}, "run_times": {"this_property": ["r²SCAN+SOC single point with band energies (58 atoms, 15 k-points, with a search for the band edges over many further k-points): 59 s on 16 vCPUs (AMD EPYC)."]}}